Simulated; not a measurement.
{"material": "amorphous SiO₂/largely crystalline HfO₂ with an oxide layer of 50% V and 50% Y", "family": "dipole layers between amorphous silica and largely crystalline hafnia", "design": {"dopant": "V", "codopant": "Y", "share": 50}, "added_cations_1e14_per_cm2": {"V": 3.63, "Y": 3.63}, "method": "Learned potentials made this structure. NEP89 quenched the two films, and PET-MAD relaxed them, and then, with every mass set to 25 u, melted the middle of the stack at 5000 K, held it at 3200 K for 4.5 ps, cooled it to 1400 K in 9 ps and then to 100 K, and relaxed it. r²SCAN at 500 eV (PAW, Γ point, dipole correction) then relaxed it for up to 12 steps, towards 0.12 eV/Å. Atoms tagged 0 stayed where the potentials put them, and those tagged 2 moved as one body. The undoped stacks' and crystalline oxides' values were calculated beforehand in the DFT code, with the same PAW files. A threshold shift is the vacuum step of a blank, which is the same stack with a layer of HfO₂, less this stack's.", "check_against_measurements": "This method missed its check: for six elements, differences between mean shifts were 0.32 V off, where 0.25 was allowed and predicting no change gives 0.44. That supports a large change's direction, and not its size. The other quantities are unchecked. No measured shift was compared for V. Measured with Y alone, in other stacks: −0.14 V for 0.1 nm of its oxide, and −0.22 V for 0.7 nm (Zheng et al., IEEE Transactions on Electron Devices, 2022).", "limits": "There is no silicon channel, gate metal or fixed charge, and the layer was put at the interface by hand. The potentials have no explicit long-range electrostatics. PET-MAD's energies favour large dipoles more than r²SCAN's do, so it probably exaggerates differences between layers. The slab's free faces can set its gap. The melt's height is fixed by an assumed volume for each oxide, which the added thickness mostly repeats.", "note": "This is one small glass. Its step scatters from glass to glass by 0.6 to 1.2 V, depending on the layer, so only the mean of many is a prediction. A state's shares are as the DFT code divides it among the atoms, and another division would give other shares.", "zero_of_the_shifts": "The blank only adds HfO₂ to HfO₂, which should shift nothing, yet its vacuum step lies 0.26 ± 0.05 V from that of the stack with no layer, for an unknown cause. So the zero of these shifts is unsure by about that much, and those from the blank were mostly more negative than the measured ones. This layer's mean shift is negative from the blank and positive from the stack with no layer, so the calculation doesn't show which way it moves a threshold.", "threshold_shift_of_all_cells_V": {"mean": -0.261, "standard_error": 0.068, "cells": 127, "mean_from_the_stack_with_no_layer": 0.007}, "r2SCAN": {"vacuum_step_hafnia_less_silica_eV": -0.132, "slab_gap_eV": 0.985, "highest_filled_state_shares": {"O": 0.96, "Si": 0.0, "Hf": 0.04, "Y": 0.0, "V": 0.0}, "lowest_empty_state_shares": {"O": 0.26, "Si": 0.01, "Hf": 0.01, "Y": 0.0, "V": 0.72}, "threshold_shift_V": -1.659, "largest_force_left_eV_per_angstrom": 0.313, "dopants": {"V": {"effective_coordination_number": 4.01, "oxygen_bond_angstrom": 1.72, "share_of_its_oxygens_on_Si": 0.12, "share_of_its_oxygens_on_Hf": 0.69}, "Y": {"effective_coordination_number": 5.19, "oxygen_bond_angstrom": 2.281, "share_of_its_oxygens_on_Si": 0.27, "share_of_its_oxygens_on_Hf": 0.73}}, "Si_O_Si_bridges": 44, "oxygens_on_one_Si": 8, "O_O_bonds": 0}, "structure_from_the_learned_potentials": {"cell_angstrom": [10.5, 10.5, 30.0], "elements": "O O Si O Si O Si O O O O Si O Si O O Si O O O O O O Si O O O O Si O O O Si Si Si O O Si O O Si O Si O O Si Si O O Si O Si Si O Si Si O O O O O O O O O O O Si O O Si Si Hf O O Hf O Hf Hf O O O O O O Hf O Hf O O O O O Hf Hf O Hf Hf O O Hf Hf O O Hf Hf Hf O O Hf O Hf O O O O O O Hf Hf O O O Hf O Hf O O O O O O O O O O O O Hf O O O Hf Hf Y V O V O O O O V Y O O O O O O O O V Y O O O Y", "tags": "111000110001001010101111110011110111101001001100010100001011100110110101222222112212222211212222122111211211212111222212121211211121111121121121111111111111111111111111", "positions_angstrom": [[7.143, 3.274, 10.861], [3.009, 4.957, 10.808], [0.517, 6.328, 11.081], [10.055, 2.446, 9.226], [4.059, 4.326, 6.276], [10.076, 6.903, 8.068], [2.955, 5.302, 12.377], [8.369, 1.41, 12.517], [9.13, 8.247, 6.19], [6.52, 6.773, 8.031], [8.006, 0.011, 6.122], [4.801, 9.332, 11.032], [5.602, 4.932, 6.211], [1.937, 6.441, 5.969], [1.159, 7.398, 10.038], [5.473, 0.71, 6.859], [5.829, 6.526, 13.339], [7.048, 4.171, 8.263], [7.03, 6.959, 12.308], [9.766, 10.467, 7.975], [9.057, 0.266, 10.356], [5.492, 8.176, 10.113], [3.483, 9.039, 11.892], [3.671, 1.29, 9.66], [4.546, 2.747, 9.72], [9.674, 6.844, 11.837], [3.003, 5.303, 5.43], [2.064, 6.485, 7.594], [9.212, 0.167, 11.937], [8.925, 3.976, 12.874], [2.046, 3.4, 9.29], [4.364, 6.066, 12.779], [3.913, 1.186, 6.703], [8.322, 7.713, 11.661], [6.224, 3.83, 9.657], [5.969, 9.738, 12.202], [1.537, 6.23, 12.383], [9.46, 9.825, 6.485], [5.13, 4.982, 9.732], [7.665, 1.368, 8.316], [1.809, 9.397, 6.226], [8.071, 7.822, 10.061], [6.841, 5.403, 7.208], [6.835, 9.361, 8.235], [8.685, 9.174, 12.349], [0.619, 3.413, 10.018], [6.793, 7.977, 9.09], [0.389, 10.054, 5.701], [3.007, 0.001, 5.993], [5.972, 3.887, 14.676], [3.948, 2.685, 5.984], [3.556, 4.239, 9.405], [1.074, 7.456, 8.429], [0.328, 6.162, 5.664], [9.141, 1.09, 8.991], [9.542, 6.713, 6.542], [2.527, 1.409, 13.102], [3.537, 4.511, 7.757], [4.73, 0.153, 10.074], [0.78, 2.856, 15.148], [0.142, 4.944, 10.314], [3.166, 1.264, 8.148], [1.465, 8.93, 7.789], [0.684, 2.764, 11.535], [7.136, 10.368, 14.764], [2.218, 7.992, 5.464], [0.371, 0.24, 12.302], [7.793, 2.968, 12.426], [8.254, 5.712, 6.428], [2.359, 1.032, 10.572], [6.946, 0.243, 7.365], [1.496, 1.43, 11.873], [9.83, 8.79, 24.132], [2.826, 2.293, 22.563], [8.075, 4.697, 24.559], [8.078, 0.883, 23.044], [9.824, 2.295, 22.56], [4.577, 0.883, 23.047], [2.787, 2.629, 14.824], [9.837, 3.439, 20.207], [2.826, 7.541, 22.547], [1.078, 9.935, 24.564], [7.991, 5.826, 20.841], [8.081, 9.939, 24.565], [9.828, 5.014, 22.744], [6.328, 8.792, 24.136], [6.326, 10.268, 22.755], [1.079, 6.129, 23.027], [7.932, 8.727, 16.927], [3.393, 8.713, 19.869], [4.574, 9.938, 24.57], [1.151, 6.241, 20.835], [9.833, 7.541, 22.544], [2.828, 3.546, 24.145], [6.327, 3.55, 24.14], [8.076, 2.253, 24.516], [0.612, 1.41, 16.9], [9.826, 3.547, 24.142], [9.829, 10.268, 22.748], [6.481, 2.982, 13.409], [9.891, 9.938, 20.401], [5.696, 2.181, 17.565], [4.579, 2.251, 24.52], [7.192, 6.068, 17.754], [2.806, 6.767, 19.646], [1.078, 0.882, 23.042], [8.422, 4.449, 17.054], [2.038, 0.095, 17.963], [1.078, 7.493, 24.503], [9.868, 5.372, 20.356], [1.078, 4.691, 24.56], [2.926, 0.278, 19.86], [6.418, 5.431, 14.35], [4.486, 0.802, 18.4], [6.328, 5.014, 22.739], [8.081, 7.499, 24.498], [6.323, 2.294, 22.56], [2.83, 5.011, 22.746], [5.987, 7.754, 17.716], [8.078, 6.132, 23.025], [6.75, 3.463, 16.074], [4.579, 4.696, 24.561], [6.384, 8.456, 19.513], [2.827, 8.79, 24.135], [10.05, 0.609, 18.709], [5.182, 8.678, 20.969], [1.073, 2.248, 24.517], [4.576, 6.477, 20.868], [4.629, 0.131, 20.979], [4.533, 6.591, 18.347], [6.33, 7.544, 22.546], [9.581, 2.779, 17.41], [1.17, 0.144, 20.886], [2.026, 0.625, 15.464], [4.676, 3.636, 18.602], [9.324, 5.416, 15.684], [4.581, 7.498, 24.498], [2.269, 2.784, 17.124], [8.793, 2.12, 19.301], [2.828, 10.266, 22.751], [9.724, 8.225, 19.532], [2.497, 2.316, 19.81], [4.578, 6.13, 23.025], [3.633, 10.418, 16.658], [0.139, 4.652, 14.118], [1.79, 7.383, 16.144], [4.38, 10.321, 14.288], [7.989, 10.324, 16.319], [0.312, 8.076, 15.732], [7.349, 0.908, 17.495], [9.571, 0.252, 15.992], [2.419, 4.106, 13.322], [2.922, 3.394, 18.618], [2.319, 9.662, 13.661], [2.925, 8.564, 15.517], [5.239, 9.225, 16.695], [4.403, 3.865, 14.878], [5.636, 7.9, 14.229], [2.294, 4.879, 18.96], [1.658, 7.292, 17.907], [8.335, 0.702, 20.744], [7.208, 3.324, 18.751], [5.809, 9.601, 13.912], [9.667, 7.433, 17.575], [1.814, 5.913, 15.378], [9.662, 5.447, 18.405], [4.475, 1.662, 16.023], [6.162, 5.239, 19.655]]}, "structure_after_r2SCAN": {"cell_angstrom": [10.5, 10.5, 30.0], "elements": "O O Si O Si O Si O O O O Si O Si O O Si O O O O O O Si O O O O Si O O O Si Si Si O O Si O O Si O Si O O Si Si O O Si O Si Si O Si Si O O O O O O O O O O O Si O O Si Si Hf O O Hf O Hf Hf O O O O O O Hf O Hf O O O O O Hf Hf O Hf Hf O O Hf Hf O O Hf Hf Hf O O Hf O Hf O O O O O O Hf Hf O O O Hf O Hf O O O O O O O O O O O O Hf O O O Hf Hf Y V O V O O O O V Y O O O O O O O O V Y O O O Y", "tags": "111000110001001010101111110011110111101001001100010100001011100110110101222222112212222211212222122111211211212111222212121211211121111121121121111111111111111111111111", "positions_angstrom": [[7.178, 3.133, 10.741], [2.995, 5.195, 10.642], [0.539, 6.334, 11.054], [10.055, 2.446, 9.226], [4.059, 4.326, 6.276], [10.076, 6.903, 8.068], [3.012, 5.366, 12.25], [8.378, 1.35, 12.477], [9.13, 8.247, 6.19], [6.52, 6.773, 8.031], [8.006, 0.011, 6.122], [4.76, 9.24, 11.073], [5.602, 4.932, 6.211], [1.937, 6.441, 5.969], [1.145, 7.43, 10.03], [5.473, 0.71, 6.859], [5.889, 6.476, 13.309], [7.048, 4.171, 8.263], [7.055, 6.929, 12.266], [9.766, 10.467, 7.975], [9.055, 0.23, 10.324], [5.472, 8.158, 10.073], [3.36, 8.933, 11.788], [3.67, 1.246, 9.67], [4.552, 2.716, 9.702], [9.69, 6.814, 11.812], [3.003, 5.303, 5.43], [2.064, 6.485, 7.594], [9.212, 0.114, 11.905], [8.845, 3.911, 12.767], [2.083, 3.39, 9.353], [4.41, 6.107, 12.703], [3.913, 1.186, 6.703], [8.334, 7.687, 11.637], [6.211, 3.746, 9.62], [5.857, 9.407, 12.343], [1.561, 6.25, 12.353], [9.46, 9.825, 6.485], [5.159, 4.929, 9.757], [7.665, 1.368, 8.316], [1.809, 9.397, 6.226], [8.082, 7.814, 10.039], [6.841, 5.403, 7.208], [6.835, 9.361, 8.235], [8.694, 9.134, 12.326], [0.629, 3.394, 10.025], [6.793, 7.977, 9.09], [0.389, 10.054, 5.701], [3.007, 0.001, 5.993], [5.95, 3.774, 14.461], [3.948, 2.685, 5.984], [3.574, 4.261, 9.394], [1.074, 7.456, 8.429], [0.328, 6.162, 5.664], [9.141, 1.09, 8.991], [9.542, 6.713, 6.542], [2.58, 1.33, 12.948], [3.537, 4.511, 7.757], [4.72, 0.14, 10.189], [0.798, 2.794, 14.816], [0.166, 4.93, 10.326], [3.166, 1.264, 8.148], [1.465, 8.93, 7.789], [0.66, 2.715, 11.528], [7.138, 10.525, 14.494], [2.218, 7.992, 5.464], [0.363, 0.183, 12.248], [7.752, 2.865, 12.314], [8.254, 5.712, 6.428], [2.28, 0.981, 10.456], [6.946, 0.243, 7.365], [1.483, 1.36, 11.8], [9.88, 8.702, 23.645], [2.877, 2.205, 22.076], [8.126, 4.609, 24.072], [8.129, 0.795, 22.557], [9.875, 2.207, 22.073], [4.628, 0.795, 22.56], [2.822, 2.612, 14.588], [9.933, 3.428, 19.749], [2.877, 7.452, 22.06], [1.129, 9.847, 24.077], [8.032, 5.794, 20.384], [8.132, 9.851, 24.078], [9.879, 4.925, 22.257], [6.379, 8.704, 23.649], [6.377, 10.179, 22.268], [1.13, 6.04, 22.54], [7.98, 8.607, 16.41], [3.424, 8.687, 19.468], [4.625, 9.85, 24.082], [1.177, 6.228, 20.374], [9.884, 7.453, 22.057], [2.879, 3.458, 23.658], [6.378, 3.461, 23.653], [8.126, 2.165, 24.029], [0.615, 1.351, 16.607], [9.877, 3.459, 23.655], [9.88, 10.179, 22.261], [6.371, 2.854, 13.187], [9.912, 9.846, 19.969], [5.77, 2.102, 17.275], [4.63, 2.163, 24.033], [7.052, 5.922, 17.238], [2.827, 6.762, 19.233], [1.129, 0.794, 22.555], [8.444, 4.404, 16.648], [2.09, 0.06, 17.678], [1.128, 7.404, 24.016], [9.911, 5.352, 19.91], [1.129, 4.603, 24.073], [2.972, 0.237, 19.542], [6.508, 5.27, 14.153], [4.561, 0.714, 18.061], [6.379, 4.926, 22.252], [8.131, 7.41, 24.011], [6.374, 2.206, 22.073], [2.88, 4.923, 22.259], [5.922, 7.599, 16.988], [8.129, 6.044, 22.538], [6.799, 3.284, 15.78], [4.63, 4.607, 24.074], [6.309, 8.243, 18.842], [2.878, 8.701, 23.648], [10.104, 0.588, 18.331], [5.29, 8.593, 20.425], [1.124, 2.16, 24.03], [4.623, 6.412, 20.325], [4.746, 0.044, 20.515], [4.329, 6.728, 17.66], [6.38, 7.456, 22.059], [9.585, 2.746, 17.034], [1.179, 0.071, 20.452], [2.016, 0.531, 15.233], [4.719, 3.621, 18.188], [9.408, 5.452, 15.353], [4.632, 7.41, 24.011], [2.265, 2.739, 16.788], [8.835, 2.086, 18.936], [2.878, 10.178, 22.264], [9.725, 8.206, 18.98], [2.57, 2.294, 19.43], [4.629, 6.042, 22.538], [3.668, 10.405, 16.362], [0.165, 4.577, 13.809], [1.973, 7.248, 15.834], [4.274, 10.252, 14.103], [8.001, 10.278, 16.013], [0.618, 8.019, 15.129], [7.434, 0.818, 17.273], [9.592, 0.179, 15.673], [2.527, 4.052, 13.039], [2.973, 3.376, 18.241], [2.182, 9.491, 13.569], [3.159, 8.441, 15.376], [5.502, 9.439, 16.13], [4.399, 3.895, 14.729], [5.769, 7.684, 14.412], [2.329, 4.855, 18.577], [1.56, 7.239, 17.536], [8.352, 0.605, 20.303], [7.245, 3.28, 18.425], [5.737, 9.498, 14.111], [9.765, 7.392, 17.016], [2.01, 5.748, 15.151], [9.58, 5.464, 17.98], [4.475, 1.652, 15.734], [6.255, 5.222, 19.237]]}, "run_times": ["melt and quench of 2 cells with the learned potential PET-MAD, 64 runs (168 atoms): 2,280 to 5,525 s each on 4 vCPUs (AMD EPYC, Intel Xeon).", "r²SCAN relaxation, 128 runs (168 atoms): 89 to 735 s each on 16 vCPUs (AMD EPYC, Intel Xeon).", "HSE06 single point, 4 runs (168 atoms): 454 to 712 s each on 16 vCPUs (AMD EPYC)."]}